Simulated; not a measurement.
{"formula": "LiMgAlH6", "space_group": "P321", "property": "spin–orbit splittings at the band edges", "method": {"name": "r²SCAN with spin–orbit coupling", "program": "dft", "known_error": "In our tests on 11 semiconductors with no atom heavier than tellurium, r²SCAN's split-off energies were typically 5% under the measured ones (in Carrier and Wei, arXiv:cond-mat/0403409), while its gaps are usually too narrow, and its spin splittings have had only one test against measurement (Sakano et al., arXiv:1205.3005)."}, "notes": ["The bands, and so the gap, were made self-consistent with spin–orbit coupling, with no atom moved.", "Coordinates of k are in the reciprocal axes of the conventional cell.", "The remaining notes are on the crystal's structure and ground state.", "The gap in r²SCAN is typically 20 to 30% too narrow, by our tests."], "values": {"r²SCAN_gap_without_the_coupling_eV": 4.06, "r²SCAN_gap_with_the_coupling_eV": 4.06, "valence_top_at": "near k = (0.25, 0.25, 0)", "conduction_bottom_at": "Γ", "valence_spin_splitting_meV": 0, "conduction_spin_splitting_meV": 0, "conduction_spin_splitting_coefficient_α_eV_Å": "under 0.05"}, "structure": {"cell": {"a": 7.949, "c": 4.348}, "sites": [["Li", "3e", 0.2955, 0, 0], ["Mg", "3f", 0.6374, 0, 0.5], ["Al", "1b", 0, 0, 0.5], ["Al", "2d", "1/3", "2/3", 0.0034], ["H", "6g", 0.0941, 0.8852, 0.2812], ["H", "6g", 0.127, 0.5461, 0.2294], ["H", "6g", 0.2222, 0.7625, 0.7789]], "relaxed_in": "r²SCAN", "starting_structure": "a calculated one from the Materials Project"}, "ground_state": {"method": "r²SCAN", "program": "dft", "energy_above_hull_meV_per_atom": 0, "magnetic_order": "none"}, "notes_on_the_results": {"notes": ["Without the coupling, neither edge is a threefold level that lies clear of the other bands, so no split-off energy is given.", "Spins at the valence edge: the band's two branches lie within 1 meV of each other. The edge is a valley away from the k-points at which time reversal makes them meet, so it has no linear coefficient.", "Spins at the conduction edge: the band's two branches lie within 1 meV of each other. Near Γ they have no splitting that is linear in k, or one with a coefficient under 0.05 eV Å."]}, "run_times": {"this_property": ["r²SCAN+SOC single point with band energies (27 atoms, 36 k-points, with a search for the band edges over many further k-points): 18 s on 16 vCPUs (AMD EPYC)."]}}